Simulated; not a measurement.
{"formula": "TcC3O3Cl", "space_group": "I-43m", "property": "effective masses", "method": {"name": "r²SCAN+rVV10 without spin–orbit coupling or phonons, as the bare bands' conductivity masses, averaged over each edge's carriers at 300 K", "program": "The DFT code and BoltzTraP2 26.3.1"}, "notes": ["The distance to the next band is the least at one k-point, among the states within 0.1 eV of the edge.", "A density-of-states mass gives the effective density of states at 300 K, and can lie under the conductivity mass where a band isn't parabolic.", "The remaining notes are on the crystal's structure and ground state.", "In a crystal of molecules, the gap in r²SCAN+rVV10 was typically 35 to 45% narrower than by G₀W₀ in our tests."], "structure": {"cell": {"a": 10.113}, "sites": [["Tc", "8c", 0.1349, 0.1349, 0.1349], ["C", "24g", 0.1368, 0.1368, 0.3216], ["O", "24g", 0.1387, 0.1387, 0.435], ["Cl", "8c", 0.382, 0.382, 0.382]], "relaxed_in": "r²SCAN+rVV10", "starting_structure": "a calculated one from the Materials Cloud three-dimensional crystals database, as copied in the data set Massive Atomic Diversity"}, "values": {"electron_mass_mₑ": 3.2, "electron_density_of_states_mass_mₑ": 5.7, "effective_density_of_conduction_states_at_300_K_per_cm3": 3.4e+20, "conduction_bottom_at": "H", "distance_to_the_next_conduction_band_eV": 0.0, "hole_mass_mₑ": 36, "hole_density_of_states_mass_mₑ": 28, "effective_density_of_valence_states_at_300_K_per_cm3": 3.7e+21, "valence_top_at": "H", "distance_to_the_next_valence_band_eV": 0.0}, "ground_state": {"method": "r²SCAN+rVV10", "program": "dft", "energy_above_hull_meV_per_atom": 131, "magnetic_order": "none"}, "notes_on_the_results": {"notes": ["Three bands meet at the conduction bottom, to within 5 meV.", "Three bands meet at the valence top, to within 5 meV."], "on_the_method": {"known_error": "We have no test on crystals of molecules or on bands as narrow as its electrons' and holes', whose masses depend strongly on the functional, and whose real carriers often hop as small polarons."}}, "run_times": {"this_property": ["r²SCAN+rVV10 single point with band energies, 4 runs (32 atoms, 3×3×3 k-mesh): from 6 s (bands at 10 k-points) to 83 s (bands at 320 k-points) on 16 vCPUs, summing to 2.9 min.", "r²SCAN+rVV10 single point with band energies (32 atoms, 3×3×3 k-mesh, bands at 2 k-points): 20 s on 4 vCPUs (Intel Xeon).", "BoltzTraP2, band interpolation and Boltzmann transport (32 atoms, 15 bands, 49 irreducible k-points): 6 s on 4 vCPUs (Intel Xeon).", "Together these used 48 vCPU-minutes."]}}